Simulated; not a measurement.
{"formula": "Mo3PtN", "space_group": "Pm-3m", "property": "relaxed structure and formation energy", "method": {"name": "r²SCAN", "program": "dft", "known_error": "On compounds other than oxides and halides in our tests, it missed measured formation enthalpies by 0.06 eV per atom and volumes by 1.6% on average. Its competing phases and elements may have used any of our builds. Put on one zero, their energies agreed within 0.13 meV per atom in nine of ten, but about one magnetic run in fifty ended in another state."}, "notes": ["A learned potential took the relaxation's first steps, and DFT finished it. No distortion of lower symmetry was looked for, except any that an order of spins or orbitals brings, so the crystal may be unstable against one.", "The values with spin–orbit coupling rest on a further run, with no atom moved. All the others leave it out.", "The hull is built from a list of measured and predicted phases of these elements, in the same method. Most of those were relaxed by a learned potential and then loosely by DFT, which in a few left the potential's cell as it was.", "In our tests the cohesive energies of 22 transition metals missed by 0.4 eV per atom on average, and a compound carries its elements' errors in proportion.", "The states at the Fermi level are averaged over about 0.1 eV.", "The formation energy is relative to bcc Mo, fcc Pt and N₂ molecules.", "Our list of phases has no other structure of this formula, so none was compared."], "values": {"formation_energy_eV_per_atom": -0.293, "energy_above_hull_meV_per_atom": 65, "cohesive_energy_eV_per_atom": 5.76, "band_gap_eV": 0.0, "states_at_fermi_level_per_eV_per_atom": 0.73, "unenhanced_sommerfeld_coefficient_mJ_per_K2_per_mol_of_atoms": 1.71, "density_g_per_cm3": 12.16, "volume_Å3_per_atom": 13.58, "magnetic_order": "none", "formation_energy_with_spin_orbit_eV_per_atom": -0.29, "band_gap_with_spin_orbit_eV": 0.0, "states_at_fermi_level_with_spin_orbit_per_eV_per_atom": 0.74, "dimensions_of_bonding": 3, "is_polar": false, "nearest_neighbours_Å": {"Mo–N": 2.04, "Mo–Pt": 2.88}, "neighbours": {"Mo": "2 N at 2.04 Å (180° apart), 8 Mo at 2.88 Å and 4 Pt at 2.88 Å", "Pt": "12 Mo at 2.88 Å [cuboctahedron]", "N": "6 Mo at 2.04 Å [NMo₆ octahedron]"}, "lowest_mixture_of_other_formulas": [{"formula": "MoPt", "space_group": "Pmma", "share_of_atoms": 0.4, "formation_energy_eV_per_atom": -0.348, "structure_is_from": "the Materials Project"}, {"formula": "Mo5N6", "space_group": "P6_3/mcm", "share_of_atoms": 0.367, "formation_energy_eV_per_atom": -0.595, "structure_is_by_analogy": true}, {"formula": "Mo", "share_of_atoms": 0.233}], "energy_above_that_mixture_meV_per_atom": 65}, "structure": {"cell": {"a": 4.079}, "sites": [["Mo", "3c", 0, 0.5, 0.5], ["Pt", "1a", 0, 0, 0], ["N", "1b", 0.5, 0.5, 0.5]], "relaxed_in": "r²SCAN", "before_relaxation": {"source": "a calculated one from the Open Quantum Materials Database", "space_group": "Pm-3m", "cell": {"a": 4.104}, "sites": [["Mo", "3c", 0, 0.5, 0.5], ["Pt", "1a", 0, 0, 0], ["N", "1b", 0.5, 0.5, 0.5]]}}, "notes_on_the_results": {"notes": ["The relaxed crystal is itself among the listed phases, one built by analogy.", "No lower state came from starting with parallel or opposed spins. The first, coarse run had moments, which died in the relaxation."]}, "run_times": {"relaxation_and_ground_state": ["The learned potential PET-MAD, first guess at the structure, which DFT may not use (5 atoms): 14 s on 4 vCPUs (AMD EPYC).", "r²SCAN single point, 16 runs: from 5 s (5 atoms, 500 k-points, light settings) to 19 s (10 atoms, 216 k-points, spin-polarised, light settings) on 4 vCPUs (AMD EPYC), summing to 2.4 min.", "r²SCAN relaxation, 2 runs (5 atoms, 9×9×9 k-mesh, spin-polarised, 5 steps): 11 to 12 s each on 4 vCPUs (AMD EPYC).", "r²SCAN single point with band energies (5 atoms, 686 k-points, bands at 140 k-points): 10 s on 4 vCPUs (AMD EPYC).", "r²SCAN single point with density of states (5 atoms, 256 k-points, 2,048-point k-mesh for the density of states): 10 s on 4 vCPUs (AMD EPYC).", "r²SCAN+SOC single point with density of states (5 atoms, 256 k-points, 2,048-point k-mesh for the density of states): 13 s on 4 vCPUs (AMD EPYC).", "Together these used 14 vCPU-minutes."]}}